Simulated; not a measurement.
{"formula": "MoRh2Ir", "space_group": "Ama2", "property": "Mössbauer parameters", "of": {"nucleus": "193Ir"}, "method": {"name": "r²SCAN", "program": "dft", "known_error": "These runs use's own PAW data, which differ from the ground state's."}, "notes": ["Spin–orbit coupling is left out, which can move the gradients at and beside Ir. In our tests it moved some heavy elements' by next to nothing, and Bi's in Bi₂Se₃ by over half."], "values": {"sites": {"Ir": {"isomer_shift_mm_per_s": 0.93, "quadrupole_splitting_mm_per_s": -0.86, "Vzz_1e21_V_per_m2": -5.49, "asymmetry": 0.31, "Vzz_axis": "along a"}}}, "structure": {"cell": {"a": 4.357, "b": 9.467, "c": 5.479}, "sites": [["Mo", "4b", 0.25, 0.1661, 0], ["Rh", "4b", 0.25, 0.1663, 0.5014], ["Rh", "4b", 0.25, 0.4158, 0.2518], ["Ir", "4b", 0.25, 0.4165, 0.7529]], "relaxed_in": "r²SCAN", "starting_structure": "a calculated one from the Open Quantum Materials Database"}, "ground_state": {"method": "r²SCAN", "program": "dft", "energy_above_hull_meV_per_atom": 0, "magnetic_order": "none"}, "notes_on_the_results": {"notes": ["The parameters are for atoms at rest. Velocities are for the γ ray of 73 keV. The splitting has the sign of eQVzz, for the ground level's tabulated quadrupole moment Q of +751 mb (Stone, IAEA, INDC(NDS)-0833, 2021).", "By Löwdin's projections in the DFT code, Ir's d orbitals hold 7.84 electrons, and dxy + dx²−y² − (dxz + dyz)/2 − dz² is +0.04, with z along the axis of Vzz. These counts move charge from anions to cations, so they compare only between sites with like neighbours, and to about 0.03 electron. A positive imbalance makes Vzz more positive, but uneven p orbitals, which aren't counted, often outweigh it.", "The isomer shift is against Ir metal, from the density at the nucleus by a straight line that is fitted to the measured shifts of 7 sites. So few sites make the known error itself unsure, and five of them are complex ions, which we calculated in salts of our own choice."]}, "run_times": {"this_property": ["r²SCAN single point with electric field gradients (8 atoms, 3,744 k-points): 2.8 min on 4 vCPUs (Intel Xeon).", "r²SCAN single point with electric field gradients on a coarser k-mesh as a check (8 atoms, 1,728 k-points): 52 s on 4 vCPUs (Intel Xeon).", "r²SCAN single point (8 atoms, 864 k-points): 59 s on 4 vCPUs (AMD EPYC).", "Together these used 19 vCPU-minutes."]}}